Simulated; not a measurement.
{"formula": "Li3Nb4O12", "space_group": "P1", "property": "band gap", "method": {"name": "HSE06, without phonons or spin–orbit coupling", "program": "dft", "known_error": "We have no test on such magnets, and in our tests on 44 magnetic insulators of 3d metals HSE06 missed the measured gap by 0.7 eV on average."}, "notes": ["Whether the gap is direct is judged in the zone of the magnetic cell, which is twice as large as the crystal's primitive cell and folds its bands.", "The remaining notes are on the crystal's structure and ground state.", "r²SCAN can choose the wrong magnetic order, or give one to a crystal that really has none."], "caution": "The crystal's structure or ground state is in some doubt; see the notes after the results.", "values": {"band_gap_eV": 2.06, "gap_type": "direct", "least_direct_gap_eV": 2.06, "sizes_of_the_largest_moments_within_atomic_spheres_μB": {"O": 0.77}}, "structure": {"cell": {"a": 5.144, "b": 5.172, "c": 9.713, "alpha": 75.17, "beta": 75.68, "gamma": 60.6}, "sites": [["Li", "1a", 0, 0, 0], ["Li", "1a", 0.2586, 0.2603, 0.241], ["Li", "1a", 0.7342, 0.7717, 0.7417], ["Nb", "1a", 0.0666, 0.1506, 0.6737], ["Nb", "1a", 0.3401, 0.3747, 0.9182], ["Nb", "1a", 0.6148, 0.6181, 0.1674], ["Nb", "1a", 0.8782, 0.8715, 0.404], ["O", "1a", 0.0699, 0.4905, 0.5646], ["O", "1a", 0.0906, 0.7401, 0.82], ["O", "1a", 0.2409, 0.8649, 0.3079], ["O", "1a", 0.3356, 0.106, 0.8185], ["O", "1a", 0.3516, 0.5954, 0.0679], ["O", "1a", 0.4881, 0.89, 0.5723], ["O", "1a", 0.6012, 0.9837, 0.0635], ["O", "1a", 0.6086, 0.2311, 0.3081], ["O", "1a", 0.7254, 0.3588, 0.8178], ["O", "1a", 0.8619, 0.6031, 0.3103], ["O", "1a", 0.8645, 0.0648, 0.5705], ["O", "1a", 0.988, 0.3523, 0.066]], "relaxed_in": "r²SCAN", "starting_structure": "a calculated one from the Materials Project"}, "ground_state": {"method": "r²SCAN", "program": "dft", "energy_above_hull_meV_per_atom": 87, "band_gap_eV": 0.84, "magnetic_order": "antiferromagnetic", "kind_of_order_is_decided_in_this_method": false}, "notes_on_the_results": {"notes": ["The remaining notes are on the crystal's structure and ground state.", "The crystal's relaxation began in space group R3 with 19 atoms in the primitive cell, and didn't keep that symmetry.", "Against the structure on which the magnetic orders were first compared, the lowest one's relaxation strains the crystal by up to 1.3% and shifts atoms by up to 0.19 Å."]}, "run_times": {"this_property": ["HSE06 single point with band energies (38 atoms, 16 k-points, bands at 5 k-points, spin-polarised): 3.0 min on 16 vCPUs (AMD EPYC)."]}}